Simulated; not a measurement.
{"material": "Nb(110) on HfN(110) (rock salt structure)", "family": "metal films on conducting carbides and nitrides", "design": {"metal": "Nb(110)", "substrate": "HfN(110)"}, "interface": "Nb(110) on HfN(110) (rock salt structure)", "metal_structure": "bcc", "model": "A clean film on a clean face, at 0 K. It is strained to a common cell with at least six of its atoms to a layer, and never to a smaller one or a multiple of that, even where the two lattices match, so it usually meets the face at many different sites. The work of adhesion is the work to part them, or twice the metal's surface energy if that is less. The contact angle follows from it by the Young–Dupré equation.", "method": "r²SCAN+rVV10 with PAW at 450 eV, in the DFT code. The learned potential PET-MAD searched for the face's reconstruction and the film's placing, and DFT relaxed the lowest that it found, with the ceramic's lower half held and the film's outer layers rigid. There is no dipole correction. Each material's crystal and surface energy, and an insulator's band edges, were calculated once beforehand, and aren't among this design's timed runs.", "check_against_measurements": {"summary": "The work of adhesion was compared with published wetting, mostly read at second hand (Samsonov 1980, Xiao 1996, Nicholas 1998, Frage 2002, and others). Nearly all is of liquid drops, whose works were divided by 0.78, the median ratio of the liquids' measured tensions to the calculated surface energies. Only six pairs on these crystals were scored, too few for a verdict. Changes between Ag, Cu, Co and Ni on TiN were 0.89 J/m² off, against 1.68 for predicting none. The one change of substrate was 2.7 J/m² off, against a single doubtful angle for Co on ZrN, so the least change is supported only for a change of metal. On TiN and TiC, Ag, Cu, Co and Sn came out 0.5 to 1.2 J/m² too high. Pairs that reacted in the laboratory or were disputed were left out, though some are allowed here, such as Co on TiC. The angle was not scored, and the height is unchecked. Those six are all on the rock salt structure. Two that were found later, Cu on Mo₂C and Ag on Ti₂SnC, were missed by 0.1 and 0.2 J/m². The second was calculated to wet fully, so its value is just twice silver's surface energy. The other structures are unchecked, as are films of Sb, Bi and compounds.", "properties": {"work of adhesion": {"bar": "missed, with an error in a change of 1.30 J/m² where at most 0.45 was allowed, on 4 independent changes where 8 were needed", "least_change_taken_as_resolved": "1.5 J/m²"}}}, "work_of_adhesion_J_per_m2": 3.8, "work_to_part_J_per_m2": 3.8, "work_to_part_before_sides_relax_J_per_m2": 5.13, "work_to_part_by_PET_MAD_J_per_m2": 3.39, "contact_angle_degrees": 58, "metal_surface_energy_J_per_m2": 2.48, "ceramic_surface_energy_mean_of_both_faces_J_per_m2": 3.13, "first_layer_above_highest_ceramic_atom_angstrom": 1.99, "first_layer_to_nearest_ceramic_atom": {"Nb–N": {"least_angstrom": 2.15, "mean_angstrom": 2.68}, "Nb–Hf": {"least_angstrom": 2.71, "mean_angstrom": 2.9}}, "area_angstrom2": 86.5, "film_principal_strains": [0.0119, 0.0119], "angle_as_laid_between_film_shortest_in_plane_bond_and_face_shortest_repeat_degrees": 25.2, "k_mesh": [5, 2, 1], "structure_relaxed_by_PET_MAD": {"cell_angstrom": [[3.193, 4.515, 0.0], [-12.77, 9.03, 0.0], [0.0, 0.0, 28.163]], "elements": ["N", "N", "N", "N", "N", "N", "Hf", "Hf", "Hf", "Hf", "Hf", "Hf", "N", "N", "N", "N", "N", "N", "Hf", "Hf", "Hf", "Hf", "Hf", "Hf", "N", "N", "N", "N", "N", "N", "Hf", "Hf", "Hf", "Hf", "Hf", "Hf", "N", "N", "N", "N", "N", "N", "Hf", "Hf", "Hf", "Hf", "Hf", "Hf", "N", "N", "N", "N", "N", "N", "Hf", "Hf", "Hf", "Hf", "Hf", "Hf", "N", "N", "N", "N", "N", "N", "Hf", "Hf", "Hf", "Hf", "Hf", "Hf", "Nb", "Nb", "Nb", "Nb", "Nb", "Nb", "Nb", "Nb", "Nb", "Nb", "Nb", "Nb", "Nb", "Nb", "Nb", "Nb", "Nb", "Nb", "Nb", "Nb", "Nb", "Nb", "Nb", "Nb", "Nb", "Nb", "Nb", "Nb", "Nb", "Nb", "Nb", "Nb", "Nb", "Nb", "Nb", "Nb", "Nb", "Nb", "Nb", "Nb", "Nb", "Nb", "Nb", "Nb"], "positions_angstrom": [[-9.58, 11.292, 5.567], [-6.387, 6.777, 5.567], [-9.58, 6.777, 5.567], [-3.194, 6.777, 5.567], [-0.002, 2.262, 5.567], [-3.194, 2.262, 5.567], [-9.579, 9.034, 5.5], [-6.387, 4.519, 5.5], [-6.387, 9.034, 5.5], [-3.194, 4.519, 5.5], [-0.002, 0.004, 5.5], [-0.002, 4.519, 5.5], [-7.983, 9.035, 7.036], [-4.79, 4.52, 7.036], [-4.79, 9.035, 7.036], [-1.598, 4.52, 7.036], [-11.175, 9.035, 7.036], [1.595, 4.52, 7.036], [-7.983, 11.292, 6.962], [-4.791, 6.777, 6.962], [-7.983, 6.777, 6.962], [-1.598, 6.777, 6.962], [1.594, 2.262, 6.962], [-1.598, 2.262, 6.962], [-9.578, 11.288, 8.647], [-6.385, 6.772, 8.647], [-9.578, 6.772, 8.647], [-3.193, 6.772, 8.647], [-0.0, 2.258, 8.647], [-3.193, 2.258, 8.647], [-9.578, 9.03, 8.647], [-6.385, 4.515, 8.647], [-6.385, 9.03, 8.647], [-3.193, 4.515, 8.647], [0.0, 0.0, 8.647], [-0.0, 4.515, 8.647], [-7.982, 9.03, 10.316], [-4.778, 4.527, 10.263], [-4.765, 9.043, 10.279], [-1.595, 4.514, 10.246], [-11.198, 9.017, 10.278], [1.587, 4.502, 10.264], [-7.989, 11.276, 10.26], [-4.784, 6.797, 10.246], [-7.981, 6.784, 10.259], [-1.6, 6.786, 10.218], [1.587, 2.234, 10.247], [-1.598, 2.244, 10.218], [-9.654, 11.249, 11.857], [-6.312, 6.801, 11.856], [-9.58, 6.768, 11.891], [-3.149, 6.785, 11.815], [-0.046, 2.238, 11.814], [-3.193, 2.254, 11.791], [-9.661, 9.002, 11.974], [-6.337, 4.548, 11.93], [-6.314, 9.051, 11.969], [-3.171, 4.52, 11.877], [-0.052, -0.038, 11.932], [-0.027, 4.505, 11.879], [-7.982, 9.024, 13.366], [-4.704, 4.522, 13.446], [-4.688, 9.089, 13.576], [-1.596, 4.511, 13.413], [-11.276, 8.964, 13.588], [1.509, 4.499, 13.447], [-8.071, 11.236, 13.376], [-4.644, 6.81, 13.435], [-7.899, 6.814, 13.374], [-1.57, 6.775, 13.422], [1.445, 2.221, 13.433], [-1.626, 2.25, 13.422], [-4.792, 13.534, 15.5], [-5.365, 10.439, 15.875], [-2.563, 12.05, 15.837], [-7.02, 15.013, 15.827], [-7.41, 12.117, 15.873], [-9.85, 15.962, 15.915], [-9.882, 13.352, 15.166], [-12.691, 17.719, 15.043], [-9.662, 18.4, 15.047], [-15.662, 18.244, 15.168], [-12.507, 20.146, 15.918], [-3.358, 14.301, 18.076], [-3.714, 11.392, 18.046], [-3.95, 8.521, 18.026], [-5.87, 15.676, 18.048], [-6.225, 12.769, 18.079], [-8.486, 16.895, 17.973], [-8.823, 14.033, 18.023], [-11.177, 18.05, 17.859], [-11.512, 15.171, 17.908], [-13.869, 19.202, 17.976], [-14.032, 16.412, 17.908], [-4.794, 13.534, 20.333], [-5.084, 10.66, 20.333], [-2.182, 12.302, 20.333], [-7.406, 14.765, 20.333], [-7.696, 11.892, 20.333], [-10.018, 15.996, 20.333], [-10.308, 13.123, 20.333], [-12.63, 17.228, 20.333], [-9.728, 18.87, 20.333], [-15.242, 18.459, 20.333], [-12.34, 20.101, 20.333], [-3.342, 14.355, 22.663], [-3.633, 11.481, 22.663], [-3.923, 8.608, 22.663], [-5.955, 15.586, 22.663], [-6.245, 12.713, 22.663], [-8.567, 16.817, 22.663], [-8.857, 13.944, 22.663], [-11.179, 18.049, 22.663], [-11.469, 15.176, 22.663], [-13.791, 19.28, 22.663], [-14.081, 16.407, 22.663]]}, "structure_relaxed_by_DFT": {"cell_angstrom": [[3.193, 4.515, 0.0], [-12.77, 9.03, 0.0], [0.0, 0.0, 28.163]], "elements": ["N", "N", "N", "N", "N", "N", "Hf", "Hf", "Hf", "Hf", "Hf", "Hf", "N", "N", "N", "N", "N", "N", "Hf", "Hf", "Hf", "Hf", "Hf", "Hf", "N", "N", "N", "N", "N", "N", "Hf", "Hf", "Hf", "Hf", "Hf", "Hf", "N", "N", "N", "N", "N", "N", "Hf", "Hf", "Hf", "Hf", "Hf", "Hf", "N", "N", "N", "N", "N", "N", "Hf", "Hf", "Hf", "Hf", "Hf", "Hf", "N", "N", "N", "N", "N", "N", "Hf", "Hf", "Hf", "Hf", "Hf", "Hf", "Nb", "Nb", "Nb", "Nb", "Nb", "Nb", "Nb", "Nb", "Nb", "Nb", "Nb", "Nb", "Nb", "Nb", "Nb", "Nb", "Nb", "Nb", "Nb", "Nb", "Nb", "Nb", "Nb", "Nb", "Nb", "Nb", "Nb", "Nb", "Nb", "Nb", "Nb", "Nb", "Nb", "Nb", "Nb", "Nb", "Nb", "Nb", "Nb", "Nb", "Nb", "Nb", "Nb", "Nb"], "positions_angstrom": [[-9.58, 11.292, 5.567], [-6.387, 6.777, 5.567], [-9.58, 6.777, 5.567], [-3.194, 6.777, 5.567], [-0.002, 2.262, 5.567], [-3.194, 2.262, 5.567], [-9.579, 9.034, 5.5], [-6.387, 4.519, 5.5], [-6.387, 9.034, 5.5], [-3.194, 4.519, 5.5], [-0.002, 0.004, 5.5], [-0.002, 4.519, 5.5], [-7.983, 9.035, 7.036], [-4.79, 4.52, 7.036], [-4.79, 9.035, 7.036], [-1.598, 4.52, 7.036], [-11.175, 9.035, 7.036], [1.595, 4.52, 7.036], [-7.983, 11.292, 6.962], [-4.791, 6.777, 6.962], [-7.983, 6.777, 6.962], [-1.598, 6.777, 6.962], [1.594, 2.262, 6.962], [-1.598, 2.262, 6.962], [-9.578, 11.288, 8.647], [-6.385, 6.772, 8.647], [-9.578, 6.772, 8.647], [-3.193, 6.772, 8.647], [0.0, 2.258, 8.647], [-3.193, 2.258, 8.647], [-9.578, 9.03, 8.647], [-6.385, 4.515, 8.647], [-6.385, 9.03, 8.647], [-3.193, 4.515, 8.647], [0.0, 0.0, 8.647], [0.0, 4.515, 8.647], [-7.982, 9.03, 10.31], [-4.771, 4.531, 10.254], [-4.764, 9.048, 10.277], [-1.596, 4.516, 10.248], [-11.199, 9.013, 10.277], [1.578, 4.5, 10.254], [-7.991, 11.28, 10.275], [-4.785, 6.804, 10.262], [-7.972, 6.781, 10.274], [-1.599, 6.781, 10.23], [1.593, 2.228, 10.262], [-1.593, 2.25, 10.231], [-9.658, 11.254, 11.85], [-6.305, 6.805, 11.85], [-9.578, 6.772, 11.877], [-3.13, 6.786, 11.814], [-0.063, 2.242, 11.814], [-3.193, 2.256, 11.8], [-9.665, 9.004, 11.964], [-6.328, 4.55, 11.918], [-6.299, 9.055, 11.963], [-3.17, 4.514, 11.87], [-0.056, -0.036, 11.919], [-0.022, 4.514, 11.87], [-7.982, 9.029, 13.346], [-4.711, 4.535, 13.412], [-4.678, 9.11, 13.556], [-1.596, 4.515, 13.371], [-11.285, 8.949, 13.56], [1.519, 4.494, 13.412], [-8.069, 11.225, 13.357], [-4.64, 6.812, 13.401], [-7.895, 6.832, 13.357], [-1.563, 6.785, 13.425], [1.447, 2.216, 13.401], [-1.629, 2.244, 13.425], [-4.791, 13.542, 15.497], [-5.346, 10.469, 15.845], [-2.521, 12.136, 15.804], [-7.06, 14.944, 15.801], [-7.427, 12.096, 15.847], [-9.828, 15.966, 15.985], [-9.917, 13.335, 15.154], [-12.688, 17.794, 15.0], [-9.66, 18.324, 15.002], [-15.624, 18.267, 15.154], [-12.524, 20.151, 15.986], [-3.385, 14.313, 18.032], [-3.704, 11.405, 17.996], [-3.952, 8.548, 18.003], [-5.877, 15.673, 17.995], [-6.195, 12.766, 18.032], [-8.453, 16.911, 17.982], [-8.82, 14.016, 18.002], [-11.175, 18.055, 17.857], [-11.532, 15.176, 17.932], [-13.897, 19.196, 17.981], [-14.007, 16.416, 17.931], [-4.79, 13.538, 20.262], [-5.08, 10.665, 20.262], [-2.178, 12.307, 20.262], [-7.402, 14.77, 20.262], [-7.693, 11.896, 20.262], [-10.014, 16.001, 20.262], [-10.305, 13.128, 20.262], [-12.627, 17.232, 20.262], [-9.724, 18.874, 20.262], [-15.239, 18.464, 20.262], [-12.336, 20.106, 20.262], [-3.339, 14.359, 22.592], [-3.629, 11.486, 22.592], [-3.92, 8.613, 22.592], [-5.951, 15.591, 22.592], [-6.241, 12.718, 22.592], [-8.563, 16.822, 22.592], [-8.854, 13.949, 22.592], [-11.176, 18.053, 22.592], [-11.466, 15.18, 22.592], [-13.788, 19.285, 22.592], [-14.078, 16.412, 22.592]]}, "run_times": ["search of a film's placings with PET-MAD (116 atoms): 111 s on 16 vCPUs (AMD EPYC).", "r²SCAN+rVV10 relaxation of a slab, 5 runs (44 to 116 atoms): 81 to 504 s each on 16 vCPUs (AMD EPYC, Intel Xeon)."]}